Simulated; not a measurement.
{"formula": "Sr8RhPt2", "space_group": "C2/m", "property": "relaxed structure and formation energy", "method": {"name": "r²SCAN", "program": "our DFT code", "known_error": "On alloys and other crystals with few anions or none in our tests, it missed measured formation enthalpies by 0.05 eV per atom and volumes by 1.5% on average. Its competing phases and elements may have used any of our builds. Put on one zero, their energies agreed within 0.13 meV per atom in nine of ten, but about one magnetic run in fifty ended in another state."}, "notes": ["A learned potential took the relaxation's first steps, and DFT finished it. No distortion of lower symmetry was looked for, except any that an order of spins or orbitals brings, so the crystal may be unstable against one.", "The values with spin–orbit coupling rest on a further run, with no atom moved. All the others leave it out. In our tests on six compounds, our DFT code and VASP differed by 0.01 eV per atom on average in the coupling's effect on the formation energy.", "The hull is built from a list of measured and predicted phases of these elements, in the same method. Most of those were relaxed by a learned potential and then loosely by DFT, which in a few left the potential's cell as it was.", "In our tests the cohesive energies of 22 transition metals missed by 0.4 eV per atom on average, and a compound carries its elements' errors in proportion.", "The states at the Fermi level are averaged over about 0.1 eV.", "A label such as Sr1 counts that element's sites, in the structure's order.", "The formation energy is relative to fcc Sr (ferromagnetic in r²SCAN, unlike the real metal; the moments lower that metal by about 8 meV per Sr atom), fcc Rh and fcc Pt.", "Our list of phases has no other structure of this formula, so none was compared."], "values": {"formation_energy_eV_per_atom": -0.453, "energy_above_hull_meV_per_atom": 19, "cohesive_energy_eV_per_atom": 3.29, "band_gap_eV": 0.0, "states_at_fermi_level_per_eV_per_atom": 0.45, "unenhanced_sommerfeld_coefficient_mJ_per_K2_per_mol_of_atoms": 1.05, "density_g_per_cm3": 4.62, "volume_Å3_per_atom": 38.99, "magnetic_order": "none", "formation_energy_with_spin_orbit_eV_per_atom": -0.427, "band_gap_with_spin_orbit_eV": 0.0, "states_at_fermi_level_with_spin_orbit_per_eV_per_atom": 0.48, "dimensions_of_bonding": 3, "is_polar": false, "nearest_neighbours_Å": {"Sr–Rh": 2.9, "Sr–Pt": 3.06}, "neighbours": {"Sr1": "1 Rh at 2.90 Å and 1 Pt at 3.10 Å (Rh–Sr–Pt 170°)", "Sr2": "2 Pt at 3.06 and 3.23 Å (108° apart) and 1 Sr at 3.68 Å", "Sr3": "1 Rh at 2.96 Å, 2 Pt at 3.10 and 3.20 Å and 2 Sr at 3.80 and 3.84 Å", "Rh": "6 Sr (2 at 2.90 and 4 at 2.96 Å) [octahedron, angles 81 to 99°]", "Pt": "7 Sr at 3.06 to 3.23 Å"}, "lowest_mixture_of_other_formulas": [{"formula": "Sr6RhPt", "space_group": "P-31c", "share_of_atoms": 0.519, "formation_energy_eV_per_atom": -0.377, "structure_is_from": "Alexandria"}, {"formula": "Sr7Pt3", "space_group": "Pnma", "share_of_atoms": 0.39, "formation_energy_eV_per_atom": -0.664, "structure_is_from": "the Materials Project"}, {"formula": "Sr5Rh2", "space_group": "C2/c", "share_of_atoms": 0.091, "formation_energy_eV_per_atom": -0.195, "structure_is_from": "Alexandria"}], "energy_above_that_mixture_meV_per_atom": 19}, "structure": {"cell": {"a": 13.041, "b": 9.478, "c": 7.292, "beta": 107.88}, "sites": [["Sr", "4i", 0.1373, 0, 0.7533], ["Sr", "4i", 0.4265, 0, 0.2401], ["Sr", "8j", 0.1472, 0.2027, 0.2602], ["Rh", "2a", 0, 0, 0], ["Pt", "4i", 0.3162, 0, 0.5543]], "relaxed_in": "r²SCAN", "before_relaxation": {"source": "a calculated one from the Alexandria database", "space_group": "C2/m", "cell": {"a": 13.094, "b": 9.544, "c": 7.269, "beta": 108.07}, "sites": [["Sr", "4i", 0.136, 0, 0.7489], ["Sr", "4i", 0.4254, 0, 0.2358], ["Sr", "8j", 0.1483, 0.203, 0.258], ["Rh", "2a", 0, 0, 0], ["Pt", "4i", 0.3179, 0, 0.5557]]}}, "notes_on_the_results": {"notes": ["No moments survive from a start with parallel spins. The first, coarse run had moments, which died in the relaxation."]}, "run_times": {"relaxation_and_ground_state": ["The learned potential PET-MAD, first guess at the structure, which DFT may not use (11 atoms): 15 s on 4 vCPUs (AMD EPYC).", "Our DFT code, r²SCAN single point, 2 runs (11 atoms): 13 s (75 k-points, light settings) and 37 s (24 k-points, spin-polarised) on 4 vCPUs (AMD EPYC).", "Our DFT code, r²SCAN single point (11 atoms, 75 k-points, spin-polarised, light settings): 14 s on 16 vCPUs (AMD EPYC).", "Our DFT code, r²SCAN relaxation, 2 runs (11 atoms): 15 s (196 k-points, 2 steps) and 34 s (105 k-points, spin-polarised, 5 steps) on 16 vCPUs (AMD EPYC).", "Our DFT code, r²SCAN single point with band energies (11 atoms, 120 k-points, bands at 172 k-points): 25 s on 16 vCPUs (AMD EPYC).", "Our DFT code, r²SCAN single point with density of states (11 atoms, 45 k-points, 360-point k-mesh for the density of states): 12 s on 16 vCPUs (AMD EPYC).", "Our DFT code, r²SCAN+SOC single point with density of states (11 atoms, 45 k-points, 360-point k-mesh for the density of states): 44 s on 16 vCPUs (AMD EPYC).", "Together these used 43 vCPU-minutes."]}}